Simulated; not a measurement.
{"material": "amorphous SiO₂/largely crystalline HfO₂ with an oxide layer of 75% W and 25% Y", "family": "dipole layers between amorphous silica and largely crystalline hafnia", "design": {"dopant": "Y", "codopant": "W", "share": 75}, "added_cations_1e14_per_cm2": {"W": 5.44, "Y": 1.81}, "method": "Learned potentials made this structure. NEP89 quenched the two films, and PET-MAD relaxed them, and then, with every mass set to 25 u, melted the middle of the stack at 5000 K, held it at 3200 K for 4.5 ps, cooled it to 1400 K in 9 ps and then to 100 K, and relaxed it. r²SCAN at 500 eV (PAW, Γ point, dipole correction) then relaxed it for up to 12 steps, towards 0.12 eV/Å. Atoms tagged 0 stayed where the potentials put them, and those tagged 2 moved as one body. The undoped stacks' and crystalline oxides' values were calculated beforehand in the DFT code, with the same PAW files. A threshold shift is the vacuum step of a blank, which is the same stack with a layer of HfO₂, less this stack's.", "check_against_measurements": "This method missed its check: for six elements, differences between mean shifts were 0.32 V off, where 0.25 was allowed and predicting no change gives 0.44. That supports a large change's direction, and not its size. The other quantities are unchecked. No measured shift was compared for W. Measured with Y alone, in other stacks: −0.14 V for 0.1 nm of its oxide, and −0.22 V for 0.7 nm (Zheng et al., IEEE Transactions on Electron Devices, 2022).", "limits": "There is no silicon channel, gate metal or fixed charge, and the layer was put at the interface by hand. The potentials have no explicit long-range electrostatics. PET-MAD's energies favour large dipoles more than r²SCAN's do, so it probably exaggerates differences between layers. The slab's free faces can set its gap. The melt's height is fixed by an assumed volume for each oxide, which the added thickness mostly repeats.", "note": "This is one small glass. Its step scatters from glass to glass by 0.6 to 1.2 V, depending on the layer, so only the mean of many is a prediction. A state's shares are as the DFT code divides it among the atoms, and another division would give other shares.", "zero_of_the_shifts": "The blank only adds HfO₂ to HfO₂, which should shift nothing, yet its vacuum step lies 0.26 ± 0.05 V from that of the stack with no layer, for an unknown cause. So the zero of these shifts is unsure by about that much, and those from the blank were mostly more negative than the measured ones. This layer's mean shift is negative from the blank and positive from the stack with no layer, so the calculation doesn't show which way it moves a threshold.", "threshold_shift_of_all_cells_V": {"mean": -0.235, "standard_error": 0.076, "cells": 127, "mean_from_the_stack_with_no_layer": 0.027}, "r2SCAN": {"vacuum_step_hafnia_less_silica_eV": -1.182, "slab_gap_eV": 3.288, "highest_filled_state_shares": {"O": 0.95, "Si": 0.01, "Hf": 0.04, "W": 0.0, "Y": 0.0}, "lowest_empty_state_shares": {"O": 0.38, "Si": 0.0, "Hf": 0.09, "W": 0.53, "Y": 0.0}, "threshold_shift_V": -0.445, "largest_force_left_eV_per_angstrom": 1.213, "dopants": {"W": {"effective_coordination_number": 4.28, "oxygen_bond_angstrom": 1.828, "share_of_its_oxygens_on_Si": 0.12, "share_of_its_oxygens_on_Hf": 0.58}, "Y": {"effective_coordination_number": 5.22, "oxygen_bond_angstrom": 2.251, "share_of_its_oxygens_on_Si": 0.4, "share_of_its_oxygens_on_Hf": 0.2}}, "Si_O_Si_bridges": 43, "oxygens_on_one_Si": 10, "O_O_bonds": 0}, "structure_from_the_learned_potentials": {"cell_angstrom": [10.5, 10.5, 31.0], "elements": "O O O Si O Si Si Si O O O O O O Si O Si Si O O O O O O Si O Si O O Si Si Si O Si O O O Si Si O O O O O O O O Si O O O Si O Si O O O O O O Si O Si O Si O Si O Si O Si O O O O O O O Hf O O O O O O Hf Hf Hf O Hf O Hf O O Hf O O O O O O O O O O Hf O O Hf O O O O Hf O Hf Hf O O O O Hf O Hf O O Hf O O O Hf Hf O O Hf Hf Hf Hf O Hf Hf O O Hf W O O O O O O W O O W W Y W Y O O O W O O O O O O O O O O", "tags": "10100011111111100111100011000101010111110011101110101110000000100111000011211211212212221111122212121121122211221111222221211221111121222221222111111111111111111111111111111", "positions_angstrom": [[7.242, 6.135, 10.554], [4.009, 0.845, 6.053], [0.282, 3.994, 12.703], [4.506, 9.771, 6.168], [3.148, 3.468, 6.52], [2.521, 4.906, 7.117], [3.295, 4.918, 10.115], [9.229, 2.974, 9.607], [7.169, 0.188, 11.843], [0.217, 5.973, 14.536], [0.265, 2.844, 10.196], [7.593, 8.13, 12.315], [4.411, 5.949, 10.686], [6.684, 5.594, 12.959], [1.854, 5.382, 18.287], [4.399, 2.02, 8.413], [7.486, 9.611, 6.359], [5.125, 3.0, 9.499], [4.307, 7.907, 17.49], [6.014, 1.985, 10.412], [9.7, 9.927, 12.237], [7.993, 0.663, 6.218], [10.472, 0.589, 6.602], [8.596, 8.468, 5.945], [5.734, 0.525, 11.083], [9.216, 6.085, 12.341], [9.773, 7.464, 6.501], [3.448, 8.718, 5.457], [9.188, 4.302, 8.63], [2.886, 1.041, 12.583], [3.411, 1.947, 7.115], [7.667, 6.503, 12.074], [0.634, 7.739, 5.611], [1.123, 3.474, 11.42], [2.069, 1.305, 7.774], [1.89, 10.268, 12.264], [0.796, 8.034, 13.083], [8.262, 9.442, 11.627], [0.981, 7.394, 14.515], [8.326, 3.086, 10.918], [2.666, 6.396, 6.409], [0.243, 10.16, 8.998], [8.647, 8.983, 10.09], [3.904, 3.455, 10.434], [1.86, 4.84, 10.831], [9.349, 5.873, 6.428], [5.613, 9.816, 10.062], [0.674, 9.215, 12.026], [0.627, 8.354, 10.627], [8.902, 1.745, 8.496], [4.376, 0.686, 11.946], [9.834, 4.478, 7.142], [5.894, 4.428, 9.123], [9.84, 5.078, 13.467], [2.134, 2.326, 11.951], [1.863, 9.152, 7.297], [10.144, 7.732, 8.078], [6.03, 9.548, 5.586], [9.42, 3.087, 6.336], [0.948, 4.583, 7.291], [9.185, 1.55, 6.896], [3.348, 5.159, 8.474], [5.818, 5.973, 9.826], [7.209, 9.273, 7.922], [2.166, 7.961, 6.182], [5.683, 3.275, 14.386], [10.119, 8.73, 9.401], [5.253, 7.338, 15.083], [1.078, 0.036, 7.658], [4.611, 9.432, 7.766], [5.838, 8.989, 8.72], [5.655, 7.423, 9.109], [7.593, 1.989, 16.965], [3.025, 4.143, 21.454], [1.706, 4.258, 25.491], [3.672, 9.546, 19.866], [6.242, 9.858, 19.53], [4.145, 0.749, 25.541], [4.895, 9.731, 18.151], [7.702, 4.868, 16.899], [1.741, 2.511, 23.534], [0.494, 8.543, 15.578], [1.705, 0.758, 25.487], [6.958, 7.752, 25.492], [0.456, 0.958, 21.979], [5.583, 4.252, 24.018], [0.334, 4.254, 24.015], [8.251, 6.001, 25.116], [0.559, 4.35, 21.815], [6.745, 2.513, 21.403], [5.846, 2.631, 19.59], [2.139, 5.908, 21.554], [0.258, 2.481, 20.035], [4.148, 4.251, 25.542], [5.582, 0.75, 24.019], [9.396, 0.754, 25.543], [4.514, 1.024, 17.464], [1.743, 9.502, 23.533], [2.788, 2.751, 16.887], [9.398, 4.253, 25.541], [3.144, 7.759, 21.736], [6.574, 5.137, 19.365], [9.714, 2.505, 23.726], [3.016, 0.671, 21.823], [8.917, 6.205, 20.351], [8.249, 9.5, 25.117], [9.719, 9.506, 23.728], [4.466, 2.5, 23.728], [6.965, 9.66, 21.298], [8.559, 3.246, 18.935], [6.993, 6.003, 23.532], [9.717, 6.003, 23.722], [6.327, 7.707, 21.685], [1.136, 2.246, 17.937], [8.925, 10.02, 16.271], [9.791, 4.312, 20.198], [8.248, 2.502, 25.118], [4.468, 9.5, 23.725], [6.994, 9.497, 23.534], [6.957, 4.255, 25.488], [1.707, 7.751, 25.485], [4.096, 2.89, 18.569], [1.744, 5.999, 23.529], [7.031, 5.81, 21.33], [0.491, 7.373, 21.87], [4.468, 6.0, 23.725], [0.332, 0.756, 24.018], [5.807, 0.751, 21.939], [2.073, 6.388, 17.089], [5.794, 4.332, 21.912], [9.917, 0.53, 20.403], [1.9, 2.485, 21.419], [9.399, 7.751, 25.538], [8.919, 9.183, 20.712], [0.334, 7.752, 24.013], [5.586, 7.75, 24.018], [2.998, 6.0, 25.114], [2.998, 2.502, 25.117], [4.148, 7.75, 25.542], [4.425, 2.15, 15.49], [2.999, 9.499, 25.116], [6.991, 2.501, 23.535], [6.954, 0.751, 25.488], [10.161, 7.734, 20.125], [8.091, 8.332, 17.16], [6.647, 9.537, 16.885], [2.107, 9.56, 17.563], [2.589, 7.289, 14.706], [5.802, 0.671, 15.171], [3.225, 4.704, 18.808], [2.536, 1.932, 19.43], [7.518, 0.73, 15.768], [4.291, 5.201, 16.016], [8.138, 1.088, 20.985], [2.649, 9.486, 21.292], [3.823, 6.892, 16.035], [7.431, 3.01, 12.863], [0.536, 9.844, 16.913], [6.458, 5.357, 15.062], [5.499, 3.429, 17.149], [0.643, 4.238, 18.153], [10.438, 0.521, 18.431], [7.031, 3.87, 18.163], [0.781, 0.988, 16.217], [1.069, 9.452, 20.392], [8.012, 7.222, 15.83], [3.201, 1.373, 14.142], [8.228, 1.4, 14.305], [8.266, 4.0, 21.431], [8.626, 4.282, 14.169], [1.184, 6.164, 19.657], [9.894, 8.449, 18.026], [7.415, 7.538, 18.526]]}, "structure_after_r2SCAN": {"cell_angstrom": [10.5, 10.5, 31.0], "elements": "O O O Si O Si Si Si O O O O O O Si O Si Si O O O O O O Si O Si O O Si Si Si O Si O O O Si Si O O O O O O O O Si O O O Si O Si O O O O O O Si O Si O Si O Si O Si O Si O O O O O O O Hf O O O O O O Hf Hf Hf O Hf O Hf O O Hf O O O O O O O O O O Hf O O Hf O O O O Hf O Hf Hf O O O O Hf O Hf O O Hf O O O Hf Hf O O Hf Hf Hf Hf O Hf Hf O O Hf W O O O O O O W O O W W Y W Y O O O W O O O O O O O O O O", "tags": "10100011111111100111100011000101010111110011101110101110000000100111000011211211212212221111122212121121122211221111222221211221111121222221222111111111111111111111111111111", "positions_angstrom": [[7.192, 6.11, 10.665], [4.009, 0.845, 6.053], [0.243, 3.697, 12.557], [4.506, 9.771, 6.168], [3.148, 3.468, 6.52], [2.521, 4.906, 7.117], [3.321, 4.895, 10.11], [9.275, 2.939, 9.581], [7.316, 0.137, 11.825], [0.345, 5.618, 14.308], [0.35, 2.772, 10.03], [7.759, 8.098, 12.388], [4.4, 5.949, 10.7], [6.69, 5.792, 13.163], [2.062, 4.405, 18.463], [4.399, 2.02, 8.413], [7.486, 9.611, 6.359], [5.182, 2.991, 9.472], [4.359, 6.765, 17.715], [6.094, 1.96, 10.335], [9.86, 9.8, 12.274], [7.993, 0.663, 6.218], [10.472, 0.589, 6.602], [8.596, 8.468, 5.945], [5.865, 0.536, 11.066], [9.202, 5.908, 12.322], [9.773, 7.464, 6.501], [3.448, 8.718, 5.457], [9.188, 4.302, 8.63], [2.992, 0.955, 12.51], [3.411, 1.947, 7.115], [7.676, 6.474, 12.174], [0.634, 7.739, 5.611], [1.187, 3.321, 11.293], [2.069, 1.305, 7.774], [2.044, 10.143, 12.223], [1.112, 7.889, 13.115], [8.396, 9.366, 11.639], [1.143, 7.012, 14.45], [8.455, 2.908, 10.941], [2.666, 6.396, 6.409], [0.243, 10.16, 8.998], [8.724, 8.91, 10.105], [3.982, 3.451, 10.436], [1.89, 4.75, 10.835], [9.349, 5.873, 6.428], [5.74, 9.848, 10.046], [0.845, 9.068, 12.035], [0.718, 8.266, 10.6], [8.902, 1.745, 8.496], [4.502, 0.65, 11.917], [9.834, 4.478, 7.142], [5.907, 4.454, 9.123], [9.857, 4.817, 13.32], [2.209, 2.186, 11.81], [1.863, 9.152, 7.297], [10.144, 7.732, 8.078], [6.03, 9.548, 5.586], [9.42, 3.087, 6.336], [0.948, 4.583, 7.291], [9.185, 1.55, 6.896], [3.348, 5.159, 8.474], [5.812, 5.987, 9.856], [7.209, 9.273, 7.922], [2.166, 7.961, 6.182], [6.057, 2.754, 14.227], [10.188, 8.704, 9.401], [5.32, 6.555, 15.359], [1.078, 0.036, 7.658], [4.611, 9.432, 7.766], [5.838, 8.989, 8.72], [5.655, 7.423, 9.109], [7.684, 1.227, 17.238], [3.208, 3.188, 21.678], [1.914, 3.287, 25.647], [3.85, 8.497, 20.04], [6.472, 8.837, 19.655], [4.353, -0.222, 25.697], [5.073, 8.636, 18.338], [7.646, 4.115, 16.943], [1.95, 1.54, 23.691], [0.415, 7.939, 15.564], [1.913, -0.213, 25.644], [7.166, 6.781, 25.648], [0.643, -0.014, 22.133], [5.791, 3.281, 24.174], [0.543, 3.284, 24.172], [8.459, 5.03, 25.272], [0.753, 3.418, 21.972], [6.936, 1.569, 21.551], [6.12, 1.812, 19.715], [2.342, 4.952, 21.699], [0.342, 1.574, 20.221], [4.356, 3.28, 25.698], [5.791, -0.221, 24.175], [9.604, -0.217, 25.7], [4.605, -0.043, 18.023], [1.952, 8.532, 23.69], [2.984, 1.875, 17.051], [9.607, 3.282, 25.697], [3.315, 6.805, 21.94], [6.658, 4.372, 19.529], [9.922, 1.535, 23.882], [3.191, -0.292, 21.963], [9.056, 5.326, 20.467], [8.457, 8.53, 25.273], [9.927, 8.535, 23.884], [4.674, 1.53, 23.884], [7.169, 8.713, 21.439], [8.721, 2.624, 18.961], [7.201, 5.032, 23.688], [9.925, 5.032, 23.878], [6.522, 6.76, 21.861], [1.331, 1.388, 18.092], [8.958, 9.356, 16.618], [9.974, 3.432, 20.337], [8.456, 1.532, 25.275], [4.676, 8.529, 23.882], [7.202, 8.526, 23.691], [7.166, 3.284, 25.644], [1.915, 6.781, 25.641], [4.318, 1.81, 18.735], [1.952, 5.029, 23.685], [7.205, 4.865, 21.487], [0.649, 6.428, 22.005], [4.676, 5.03, 23.882], [0.54, -0.215, 24.174], [6.004, -0.202, 22.078], [2.231, 5.304, 17.158], [5.993, 3.37, 22.071], [10.096, -0.392, 20.558], [2.04, 1.566, 21.573], [9.607, 6.78, 25.694], [9.111, 8.243, 20.849], [0.543, 6.781, 24.169], [5.794, 6.779, 24.175], [3.207, 5.029, 25.27], [3.206, 1.531, 25.273], [4.356, 6.779, 25.698], [4.558, 2.057, 15.394], [3.207, 8.528, 25.272], [7.199, 1.53, 23.692], [7.163, -0.22, 25.644], [10.357, 6.807, 20.247], [8.251, 7.536, 17.167], [6.691, 8.712, 16.805], [2.192, 8.576, 17.576], [2.681, 6.732, 14.924], [5.67, 0.324, 15.6], [3.402, 3.725, 19.006], [2.649, 1.052, 19.63], [7.438, -0.016, 16.042], [4.319, 4.236, 15.718], [8.311, 0.148, 21.1], [2.806, 8.53, 21.452], [3.871, 5.944, 16.135], [7.859, 2.298, 12.931], [0.624, 9.049, 17.035], [6.714, 4.818, 14.945], [5.571, 2.594, 17.296], [0.805, 3.324, 18.326], [10.649, -0.359, 18.62], [7.117, 3.146, 18.298], [0.938, 0.19, 16.365], [1.248, 8.51, 20.514], [8.281, 6.498, 15.774], [3.271, 1.352, 14.055], [8.181, 0.569, 14.535], [8.448, 3.065, 21.546], [8.678, 3.967, 14.046], [1.378, 5.256, 19.786], [9.984, 7.578, 18.118], [7.42, 6.665, 18.397]]}, "run_times": ["melt and quench of 2 cells with the learned potential PET-MAD, 64 runs (173 atoms): 2,105 to 6,368 s each on 4 vCPUs (AMD EPYC, Intel Xeon).", "r²SCAN relaxation, 128 runs (173 atoms): 142 to 796 s each on 16 vCPUs (AMD EPYC, Intel Xeon).", "HSE06 single point, 4 runs (173 atoms): 520 to 941 s each on 16 vCPUs (AMD EPYC, Intel Xeon)."]}